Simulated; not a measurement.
{"formula": "AgF", "space_group": "P-6m2", "property": "refractive index and optical absorption", "method": {"name": "r²SCAN by independent particles, moved to HSE06's gap, without excitons, local fields, phonons or spin–orbit coupling", "program": "dft", "known_error": "In our tests on 54 crystals with direct gaps over 1.2 eV, it missed the refractive index measured below the gap by 3% on average, while Abbe numbers were about a quarter too high, and absorption near the edge was often only half the measured."}, "notes": ["The onsets share the error of HSE06's gap. In our tests on 80 compounds of Cu or Ag, HSE06 missed the measured gap by 0.35 eV on average, and was usually too narrow.", "Coordinates of k are in the reciprocal axes of the conventional cell.", "The remaining notes are on the crystal's structure and ground state.", "r²SCAN puts Cu's and Ag's filled d levels too high, so such a compound's gap is typically 1 to 2 eV too narrow, and can close."], "caution": "Some of these results are doubtful; see the notes after them.", "structure": {"cell": {"a": 3.14, "c": 3.323}, "sites": [["Ag", "1a", 0, 0, 0], ["F", "1d", "1/3", "2/3", 0.5]], "relaxed_in": "r²SCAN", "starting_structure": "a calculated one from the Open Quantum Materials Database"}, "values": {"refractive_index_at_long_wavelengths": 1.94, "electronic_permittivity": 3.78, "refractive_index_at_589_nm": 2.04, "refractive_index_at_589_nm_by_polarisation": {"across c": 2.03, "along c": 2.05}, "birefringence_at_long_wavelengths": 0.009, "birefringence_at_589_nm": 0.017, "abbe_number": null, "onset_of_direct_absorption_at_1_per_μm_eV": 2.6, "onset_above_band_gap_eV": 1.15, "onset_of_direct_absorption_at_10_per_μm_eV": 3.67, "direct_absorption_at_589_nm_per_μm": 0, "efficiency_of_an_ideal_solar_cell_0.5_μm_thick_by_direct_absorption_percent": 5.0}, "measured": ["Measured on AgF (rock salt, Fm-3m): electronic permittivity 2.9.", "Measured on AgF (Fm-3m): electronic permittivity 2.99 (low temperature).", "Measured on AgF (NaCl type, Fm-3m): electronic permittivity 3 (infrared reflectivity oscillator fit).", "Measured on AgF (Fm-3m): refractive index 1.73.", "Measured on AgF (phase not stated): refractive index 1.73 (long-wavelength limit, n infinity).", "Measured on AgF (phase not stated): refractive index 1.73 (extrapolated to infinite wavelength).", "Measured on AgF (Fm-3m): refractive index 1.8 (at 589 nm)."], "ground_state": {"method": "r²SCAN", "program": "dft", "energy_above_hull_meV_per_atom": 15, "magnetic_order": "none"}, "notes_on_the_results": {"notes": ["Every transition is moved up by 1.39 eV, which makes the least direct gap 2.59 eV, as in HSE06. The band gap in HSE06 is 1.45 eV, and without phonons nothing is absorbed between the two.", "The transition across r²SCAN's least direct gap, at a point near k = (0, 0, 0.03), is weak: its Kane energy 2|p|²/m is 0.41 eV, as a mean over polarisations (0.62 across c and 0.00 along c). That is summed over the 2 transitions within about 0.03 eV of the lowest. The first transition at that point whose mean Kane energy is 1 eV or more lies 2.53 eV higher.", "Some polarisation reaches 1 per μm at 2.59 eV, and at 2.72 eV all of them do, a spread of 0.13 eV. By axis, it is first reached at 2.59 eV across c and 2.72 eV along c.", "Up to 10 eV, the mean ε₂, smoothed by 0.1 eV, has a peak of 3.3 at 8.0 eV.", "The mean index rises by 0.1439 from 656 to 486 nm, for an Abbe number of 7.2, which doesn't count, since the crystal absorbs at or near those wavelengths.", "Sunlight (AM1.5G) offers 30.9 mA/cm² above the band gap of 1.45 eV, of which a film 500 nm thick on a mirror, with no reflection at its front, absorbs 4.9 by direct transitions. With only the radiative loss of a perfect absorber with that gap, a film's efficiency would be 5.0%. With so indirect a gap a real film also absorbs with a phonon's help, as silicon does, and could be far more efficient. That is as uncertain as the absorption near the edge.", "The shift exceeds the gap that it corrects, so the strength of the absorption near the edge is uncertain.", "Spin–orbit coupling, which is left out, narrows the least direct gap by 0.15 eV, and may move the onsets by as much.", "The remaining notes are on the crystal's structure and ground state.", "The crystal lies 15 meV per atom above another structure of this formula, one from our own calculations in space group P6_3/mmc."]}, "run_times": {"this_property": ["HSE06 single point with band energies (2 atoms, 648 k-points, bands at 3 k-points): 9 s on 16 vCPUs (Intel Xeon).", "r²SCAN single point with independent-particle optics (2 atoms, 11×11×11 k-mesh, 20 bands, k·p interpolation between the k-points): 9 s on 4 vCPUs (AMD EPYC).", "r²SCAN single point with independent-particle optics (2 atoms, 11×11×11 k-mesh, 1 k-point for the optics, 4 empty bands): 3 s on 4 vCPUs (AMD EPYC).", "Together these used 3.2 vCPU-minutes."]}}